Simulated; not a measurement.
{"formula": "InAs", "space_group": "F-43m", "property": "point defect", "of": {"defect": "Bi on In's site"}, "method": {"name": "DD-RSH-CAM supercell at one k-point, with the atoms relaxed from where r²SCAN+rVV10 left them after a search in PBEsol, and corrected for its size, with r²SCAN+rVV10's changes of energy in a larger supercell of 128 atoms", "program": "VASP 6.6.1, with our DFT code for the band gap and the permittivities, our DFT code for the step to the valence-band top, and pydefect 0.10.1 for the correction", "known_error": "This sort of defect wasn't checked systematically, but donors' levels deeper than 0.1 eV were 0.4 eV from measured ones on average, and anion vacancies' 0.2 eV; those tests had no larger supercell and no relaxation in the hybrid. This method failed a later check on impurities in Ge, which was that check's only host with a gap under 1 eV. It missed 3 of 7 measured levels, and we allowed at most a fifth. With each missed one put at a band edge, it was off by 30% of the gap on average, and a guess of mid-gap by 38%. That leaves out 23 more, which it hadn't settled or hadn't been run for. Any check of this hybrid's levels against measurement, here or in the notes, used r²SCAN's step from the supercell's highest filled level to the valence-band top. None was repeated with the hybrid's own step, which is used here. That step is calculated in our DFT code, and is taken to be the same in VASP."}, "notes": ["Those differ slightly, which adds to the error of any difference between the runs, and can by itself fail a check.", "Only the nearest neighbours are listed, so longer bonds may be left out."], "caution": "Some of these results are doubtful; see the notes after them.", "values": {"host_band_gap_eV": 0.47, "stable_charges": [2, 1, 0], "further_charges_may_be_stable": true, "transition_levels": [{"charges": "+2/+1", "above_valence_band_eV": 0.17, "below_conduction_band_eV": 0.3}, {"charges": "+1/0", "above_valence_band_eV": null, "below_conduction_band_eV": null}], "capture_of_a_carrier": {"charge_before": 2, "captures": "electron", "zero_phonon_line_eV": 0.3, "relaxation_energy_eV": 0.16, "mean_phonon_energy_meV": 22, "huang_rhys_factor": 7.0, "classical_barrier_to_nonradiative_capture_eV": 0.03, "emission_peak_if_radiative_eV": null, "emission_width_at_300_K_eV": null}}, "structure": {"cell": {"a": 6.082}, "sites": [["In", "4a", 0, 0, 0], ["As", "4c", 0.25, 0.25, 0.25]], "relaxed_in": "r²SCAN+rVV10", "starting_structure": "a measured one from the Crystallography Open Database"}, "ground_state": {"method": "r²SCAN+rVV10", "program": "our DFT code", "energy_above_hull_meV_per_atom": 0, "magnetic_order": "none"}, "notes_on_the_results": {"notes": ["Charges from +2 to 0 were calculated, in a supercell of 54 atoms whose images lie 12.9 Å apart. There, at one mean-value k-point, away from Γ, VASP relaxed ten defect structures with PBEsol, and then, with r²SCAN+rVV10, the best at each charge that the defect held. A relaxation stops, often at its first step in the second functional, once it is predicted to gain under 4 meV more in the first or 8 meV in the second, and that gain is counted. One that runs out of steps may have up to 50 meV left. The size correction (after Kumagai and Oba) uses a static permittivity of 14.9, from our DFT code's perturbation theory with r²SCAN. That functional gives this crystal a direct gap of only 0.15 eV, so the permittivity is a rough one, from a coarse k-mesh that avoids the points of high symmetry.", "VASP then relaxed the perfect cell and three of the defect's structures in DD-RSH-CAM, on the same lattice but without dispersion forces. The perfect cell's atoms hardly moved. The valence-band top is the perfect cell's highest level, moved by DD-RSH-CAM's own step from its k-point to the true top, and the gap of 0.5 eV is DD-RSH-CAM's by our DFT code. The step from the perfect cell's highest filled level to the valence-band top is 0.14 eV, by two DD-RSH-CAM runs in our DFT code on r²SCAN+rVV10's structures: the perfect supercell at its one k-point, and the crystal's own cell on a k-mesh. Having only one k-point shifts that level, usually downwards through the exact exchange, and counting the step from it cancels that error. DD-RSH-CAM's share of exact exchange falls from 100% at short range to 7% at long range, which is the inverse of the crystal's electronic permittivity, and is half way between at 0.4 Å.", "With r²SCAN+rVV10, VASP also relaxed the states that are stable or nearly so in a larger supercell, of 128 atoms whose images lie 17.2 Å apart, and corrected them likewise. That changed their energies by −0.01 eV at +2, 0.00 eV at +1 and +0.02 eV at 0. DD-RSH-CAM wasn't run in that cell, and its energies at those charges are given the same changes.", "As the Fermi level rises through the gap, the defect's charge goes from +2 to +1, then 0. (+2/+1) lies 0.17 eV above the valence-band top and 0.30 eV below the conduction-band bottom. (+1/0) isn't settled: at a charge of 0, a further electron may well be held like the one before it, but this method can't show by how much. It isn't known whether the defect can turn negative.", "Counting from the valence-band top, the study from r²SCAN+rVV10's energies, in HSE06's gap of 0.4 eV, has (+2/+1) at 0.03 eV; (+1/0) not settled. That puts (+2/+1) 0.39 eV below HSE06's conduction-band bottom.", "At a charge of +2, it has 4 As at 2.71 Å, where In had 4 As at 2.63 Å. At a charge of +1, with one unpaired electron and 76% of the atoms' spin on four As, it has 4 As at 2.77 Å, where In had 4 As at 2.63 Å.", "The defect's own relaxation in DD-RSH-CAM gained 0.01 eV at +2, 0.00 eV at +1 and 0.01 eV at 0.", "At a charge of +2 the defect can capture an electron from the conduction-band bottom, which frees 0.30 eV. The atoms then move, by 2.2 amu^½ Å in mass-weighted distance, and give 0.16 eV to phonons, so the emission peaks at 0.14 eV. Of that relaxation, 0.02 eV is the correction for the cell's size, mostly for the ions' polarisation beyond it. The motion and its forces are only those within the cell. By the forces that set off that motion, the phonons' mean energy is 22 meV, and so the Huang–Rhys factor is 7.0. That makes the band 0.14 eV wide at half its height in the cold, and 0.22 eV at 300 K. The two states' parabolas cross 0.03 eV up, which is the classical barrier to capture without light. Any error in DD-RSH-CAM's gap passes into these energies. Stiff modes rule the phonons' mean energy, so the Huang–Rhys factor is a lower bound. By these energies so much of what the capture frees goes to phonons that it would hardly give light, so its peak and width are only for information. This hybrid's light wasn't checked against measurement.", "Spin–orbit coupling is left out, and could move a level in the 6p shell of Bi by half an eV or more, though hardly one in its 6s shell. That near the valence-band top, and at so high a charge, (+2/+1) may not lie in the gap at all, given the error of the correction for the cell's size. Not every starting structure settled in the search for a distortion that traps an electron at a charge of +2, so a lower state at a charge of +1 may have been missed.", "These further numbers aren't settled. By DD-RSH-CAM's own states, at +2, +1 and 0, (+1/0) lies 0.13 eV inside the conduction band.", "The functionals r²SCAN+rVV10, HSE06 and DD-RSH-CAM agree that this defect can turn positive (a donor level), and that it is stable at a charge of +2, +1 and 0. A level counts here however deep it is, and needn't dope the crystal. Further charges may be stable in each. The one level that can be compared is (+2/+1): r²SCAN+rVV10, HSE06 and DD-RSH-CAM put it 7%, 37% and 36% of the way up their gaps, and differ by 30% of the gap. Levels that aren't settled in r²SCAN+rVV10, HSE06 or DD-RSH-CAM are left out of this comparison, and the functionals may differ more on those. These results aren't independent: each hybrid starts from r²SCAN+rVV10's structures and spins and tries no other charge, and r²SCAN+rVV10 takes HSE06's band edges.", "The remaining notes are on the crystal's structure and ground state.", "In r²SCAN+rVV10, a gap as narrow as this crystal's is often half the real one, or less."]}, "run_times": {"this_property": ["Our DFT code, r²SCAN DFPT permittivity and Born charges with their ground state (2 atoms, 9×9×9 k-mesh, 14×14×14 k-mesh for the density and further k-points of its own for the field's response): 18 s on 4 vCPUs (Intel Xeon).", "Our DFT code, RPA@r²SCAN dielectric matrix at one q-point with its ground state (2 atoms, 2×2×2 k-mesh, 505 empty bands, 150 eV screening cutoff): 3 s on 4 vCPUs (Intel Xeon).", "Our DFT code, DD-RSH-CAM single point (2 atoms, 7×7×7 k-mesh): 9 s on 16 vCPUs (Intel Xeon).", "Our DFT code, DD-RSH-CAM's screened stand-in single point with band energies, 2 runs (2 atoms, 7×7×7 k-mesh): 13 s (bands at 1 k-point) and 17 s (bands at 2 k-points) on 16 vCPUs (Intel Xeon).", "Our DFT code, r²SCAN single point, 2 runs (2 atoms): 2 s (6×6×6 k-mesh) and 6 s (9×9×9 k-mesh) on 4 vCPUs (AMD EPYC 9R45).", "Our DFT code, r²SCAN single point with band energies, 4 runs (2 atoms, 7×7×7 k-mesh): from 3 s (bands at 2 k-points) to 5 s (bands at 4 k-points) on 4 vCPUs, summing to 16 s.", "Our DFT code, HSE06 single point with band energies, 2 runs (2 atoms, 7×7×7 k-mesh): 5 s (bands at 1 k-point) and 17 s (bands at 2 k-points) on 16 vCPUs (AMD EPYC).", "Our DFT code, r²SCAN DFPT permittivity and Born charges with their ground state (2 atoms, 5×5×5 k-mesh): 16 s on 4 vCPUs (Intel Xeon Platinum 8488C).", "Our DFT code, r²SCAN DFPT Γ-point phonons with their ground state (2 atoms, 5×5×5 k-mesh): 31 s on 4 vCPUs (Intel Xeon Platinum 8259CL).", "pydefect, finite-size charge corrections, 21 runs: 2 to 4 s each on 4 vCPUs (AMD EPYC), summing to 53 s.", "Our DFT code, DD-RSH-CAM single point of the perfect supercell for the step to the valence-band top (54 atoms, 1 k-point): 84 s on 16 vCPUs (Intel Xeon).", "Our DFT code, DD-RSH-CAM single point with band edges for the step to the valence-band top (2 atoms, 392 k-points): 31 s on 16 vCPUs (Intel Xeon).", "Its runs, timed or not, include those on the perfect crystal, and the semilocal search for the defect's structures."]}}